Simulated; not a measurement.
{"material": "P6₃/mmc Sm(0001) on I4/mcm CuAl₂(110)", "family": "joints between two conductors", "design": {"substrate": "CuAl2", "film": "Sm", "fit": 1}, "method": "One abrupt interface between two stoichiometric slabs in vacuum, at 0 K, with the film strained to the substrate. Indices are on the axes of each space group's standard setting. Each crystal was relaxed beforehand in r²SCAN+rVV10 in VASP. The learned potential PET-MAD ranked its faces and endings, and with D3 chose the arrangement, and but for magnetic metals and some other magnets set the film's thinning and inner displacements and each slab's far face, which DFT holds as they are. r²SCAN+rVV10 in our DFT code (PAW, 480 eV, dipole correction) relaxed up to 6 Å on each side of the interface, and the same atoms of each slab alone, for up to three pairs of endings. The values are those of the pair with the highest work of separation less the cost of its two cuts, which is the potential's less what the bare slabs gain in DFT.", "check_against_measurements": {"summary": "The works were compared with published values for 30 pairs. The 6 pairs of solid elements, whose values rest on estimated surface energies, were 0.27 J/m² off (root mean square), but the 24 of a metal on a carbide, nitride or boride, mostly measured as liquid drops and then raised by 28% (the median by which the solid metals' calculated surface energies exceed their liquids' measured surface tensions), were 1.3 J/m² too high on average, and their differences hardly beat predicting none (1.15 against 1.26 J/m²). The work functions of 41 faces, nearly all of elements, were 0.31 eV off, and 0.11 eV too low on average. Works between other compounds, and the distance, are unchecked. About a fifth of the library was added after this comparison: most of its magnets, ordered alloys and semimetals, every crystal of over 24 atoms, and those with Pr, Nd or a noble gas.", "properties": {"work of separation": {"bar": "missed, with an error in a change of 1.18 J/m², against a bar of 0.45 and 1.44 for predicting no change", "least_change_taken_as_resolved": "1.45 J/m²"}, "contact potential": {"bar": "missed, with an error in a change of 0.41 eV, against a bar of 0.30 and 0.82 for predicting no change", "least_change_taken_as_resolved": "0.45 eV"}}}, "known_limit": "Where our DFT code holds a lanthanide's 4f shell in the core, it uses pslibrary's PAW files with an added f projector. That projector was set by agreement with VASP, so a repeat in VASP isn't wholly independent.", "warnings": ["The 4f electrons of Sm are held in the core, as for a trivalent atom, by pslibrary's PAW files with an added f projector that was set by agreement with VASP.", "Nothing tests whether the two crystals would react, or whether this interface could be grown. Other faces, endings or oxygen contents can give very different values."], "substrate": {"formula": "CuAl2", "space_group": "I4/mcm", "lattice_lengths_A": [5.99, 5.99, 4.791], "face": "(110)", "cells_in_the_ending": 1, "outer_planes_before_relaxing": "Al, Cu₂ at 0.8 Å, Al at 1.5 Å, Al₂ at 2.9 Å", "bare_work_function_eV": 4.46}, "film": {"formula": "Sm", "space_group": "P6_3/mmc", "lattice_lengths_A": [3.631, 3.631, 11.685], "face": "(0001)", "cells_in_the_ending": 1, "outer_planes_before_relaxing": "Sm, Sm at 2.9 Å", "note": "The lattice lengths are the unstrained crystal's, and the bare levels the strained film's.", "bare_work_function_eV": 3.36}, "fit": "7 cells of Sm(0001) on 4 of CuAl₂(110), with [1-540] along [001], in 81.2 Å² and 100 atoms; the film is strained by +1.8% and −0.3% in the plane and −0.4% along its normal", "values": {"work_of_separation_J_per_m2": 2.68, "shortest_distance_across_A": 2.83, "contact_potential_eV": -1.1}, "standard_errors": {"work_of_separation_J_per_m2": 0.05, "contact_potential_eV": 0.03, "shortest_distance_across_A": 0.04}, "definitions": {"work_of_separation_J_per_m2": "The energy to part the interface into two relaxed slabs, with the film still strained.", "shortest_distance_across_A": "The shortest distance between an atom of the substrate and one of the film.", "contact_potential_eV": "The film's work function less the substrate's, on the bare faces that join.", "standard_errors": "Rough allowances for tied endings, a field in a slab, charge in r²SCAN's bands or a semimetal's gap on the k-mesh. They aren't statistical, and leave out the method's own error."}, "search": ["the learned potential PET-MAD, with D3's dispersion, relaxed 32 placings of 2 pairs of endings, and has a work of separation of 2.84 J/m² for this one", "CuAl₂ ends, before relaxing and in one cell of its face, in Al, Cu₂ at 0.8 Å, Al at 1.5 Å, Al₂ at 2.9 Å", "Sm ends, before relaxing and in one cell of its face, in Sm, Sm at 2.9 Å", "the potential has no spin, and was given Y in place of Sm"], "other_endings": ["in the same DFT with CuAl₂ ending in Al₂, Al at 1.3 Å, Cu₂ at 2.1 Å, Al at 2.9 Å, which ranks 0.10 J/m² behind: contact potential −1.15 eV and work of separation 2.58 J/m² (its joined cell's furthest atom, of Al, moved 0.59 Å)", "another pair of endings ties with the first, in this ranking or in the potential's alone, so its values could have come first"], "bonding": "shortest distance across 2.83 Å (Sm–Cu, the film's atom first); contacts within 1.17 times their covalent radii and 0.7 Å of both atoms' shortest: Sm–Cu 14.8 per nm² at 2.83–3.25 Å, Sm–Al 18.5 per nm² at 2.87–3.46 Å", "structure": {"cell_A": [[9.582, 0.0, 0.0], [4.791, 8.471, 0.0], [0.0, 0.0, 35.84]], "symbols": "Al Al Al Cu Cu Al Al Al Al Cu Cu Al Al Al Al Cu Cu Al Al Al Al Cu Cu Al Al Al Al Cu Cu Al Al Al Al Cu Cu Al Al Al Al Cu Cu Al Al Al Al Cu Cu Al Al Al Al Cu Cu Al Al Al Al Cu Cu Al Al Al Al Cu Cu Al Al Al Al Cu Cu Al Sm Sm Sm Sm Sm Sm Sm Sm Sm Sm Sm Sm Sm Sm Sm Sm Sm Sm Sm Sm Sm Sm Sm Sm Sm Sm Sm Sm", "substrate_atoms": 72, "positions_from_the_learned_potential_A": [[4.79, 3.5, 7.05], [4.78, 0.75, 7.06], [2.39, 2.12, 8.3], [5.98, 4.24, 9.19], [3.59, 4.24, 9.19], [4.79, 2.12, 9.89], [2.39, 3.47, 11.29], [2.39, 0.78, 11.29], [4.79, 2.12, 12.61], [3.59, 4.22, 13.39], [6.0, 4.22, 13.38], [2.37, 2.12, 14.21], [4.8, 3.55, 15.46], [4.79, 0.69, 15.45], [2.26, 2.13, 16.97], [3.57, 0.03, 17.7], [5.95, 8.42, 17.53], [4.8, 2.12, 17.64], [7.18, 7.73, 7.05], [7.18, 4.98, 7.06], [4.79, 6.36, 8.3], [3.59, 0.0, 9.19], [1.19, 0.01, 9.19], [7.18, 6.36, 9.89], [4.79, 7.7, 11.29], [4.79, 5.02, 11.29], [7.19, 6.35, 12.61], [5.99, 8.47, 13.38], [3.58, 0.02, 13.38], [4.79, 6.35, 14.12], [7.2, 7.71, 15.49], [7.18, 5.0, 15.5], [4.79, 6.28, 16.81], [6.01, 4.22, 17.71], [3.58, 4.22, 17.72], [7.19, 6.37, 18.19], [9.58, 3.5, 7.05], [9.57, 0.75, 7.06], [7.18, 2.12, 8.3], [10.78, 4.24, 9.19], [8.38, 4.24, 9.19], [9.58, 2.12, 9.89], [7.18, 3.47, 11.29], [7.18, 0.78, 11.29], [9.58, 2.12, 12.61], [8.39, 4.24, 13.38], [10.78, 4.24, 13.38], [7.21, 2.12, 14.2], [9.58, 3.48, 15.48], [9.58, 0.77, 15.46], [7.32, 2.12, 16.94], [13.21, 8.41, 17.52], [6.0, 0.01, 17.7], [9.56, 2.12, 18.37], [11.97, 7.73, 7.05], [11.97, 4.98, 7.06], [9.58, 6.36, 8.3], [8.38, 0.0, 9.19], [5.99, 0.01, 9.19], [11.97, 6.36, 9.89], [9.58, 7.7, 11.29], [9.58, 5.02, 11.29], [11.98, 6.35, 12.61], [5.99, 0.02, 13.38], [13.17, 8.47, 13.38], [9.58, 6.36, 14.12], [11.96, 7.7, 15.49], [11.99, 4.99, 15.51], [9.59, 6.43, 16.81], [10.75, 4.29, 17.56], [8.42, 4.3, 17.56], [11.99, 6.35, 18.25], [7.53, 5.33, 28.79], [8.87, 6.97, 26.02], [6.81, 7.22, 23.02], [9.49, 6.9, 20.06], [6.84, 1.7, 28.79], [8.19, 3.34, 26.02], [6.01, 3.77, 23.17], [7.85, 3.82, 20.29], [4.1, 4.12, 28.79], [5.45, 5.76, 26.02], [12.85, 6.23, 22.99], [4.92, 5.77, 20.03], [3.42, 0.49, 28.79], [4.77, 2.13, 26.02], [2.72, 2.46, 23.19], [4.76, 2.14, 20.48], [10.26, 2.91, 28.79], [11.61, 4.55, 26.02], [9.54, 4.98, 23.19], [11.39, 4.0, 20.29], [4.79, 7.75, 28.79], [1.35, 0.92, 26.02], [8.96, 1.43, 23.04], [1.74, 0.49, 20.22], [10.95, 6.54, 28.79], [12.3, 8.18, 26.02], [5.46, 0.16, 23.12], [7.69, 0.23, 20.21]], "relaxed_positions_A": [[4.79, 3.5, 7.05], [4.78, 0.75, 7.06], [2.39, 2.12, 8.3], [5.98, 4.24, 9.19], [3.59, 4.24, 9.19], [4.79, 2.12, 9.89], [2.39, 3.47, 11.29], [2.39, 0.78, 11.29], [4.79, 2.12, 12.61], [3.59, 4.23, 13.36], [5.99, 4.22, 13.36], [2.38, 2.12, 14.16], [4.78, 3.55, 15.44], [4.8, 0.7, 15.43], [2.28, 2.13, 16.86], [3.57, 0.03, 17.65], [5.95, 8.44, 17.52], [4.79, 2.12, 17.65], [7.18, 7.73, 7.05], [7.18, 4.98, 7.06], [4.79, 6.36, 8.3], [3.59, 0.0, 9.19], [1.19, 0.01, 9.19], [7.18, 6.36, 9.89], [4.79, 7.7, 11.29], [4.79, 5.02, 11.29], [7.19, 6.35, 12.61], [5.99, 8.46, 13.36], [3.59, 0.02, 13.36], [4.79, 6.34, 14.1], [7.19, 7.73, 15.47], [7.18, 4.99, 15.47], [4.78, 6.3, 16.76], [6.0, 4.23, 17.66], [3.57, 4.22, 17.69], [7.19, 6.37, 18.09], [9.58, 3.5, 7.05], [9.57, 0.75, 7.06], [7.18, 2.12, 8.3], [10.78, 4.24, 9.19], [8.38, 4.24, 9.19], [9.58, 2.12, 9.89], [7.18, 3.47, 11.29], [7.18, 0.78, 11.29], [9.58, 2.12, 12.61], [8.39, 4.25, 13.36], [10.78, 4.24, 13.37], [7.2, 2.12, 14.15], [9.58, 3.48, 15.46], [9.58, 0.76, 15.44], [7.29, 2.12, 16.84], [13.21, 8.43, 17.53], [6.0, 0.02, 17.66], [9.56, 2.14, 18.24], [11.97, 7.73, 7.05], [11.97, 4.98, 7.06], [9.58, 6.36, 8.3], [8.38, 0.0, 9.19], [5.99, 0.01, 9.19], [11.97, 6.36, 9.89], [9.58, 7.7, 11.29], [9.58, 5.02, 11.29], [11.98, 6.35, 12.61], [6.0, 0.01, 13.36], [13.18, 8.47, 13.37], [9.58, 6.37, 14.11], [11.97, 7.71, 15.47], [11.98, 4.99, 15.48], [9.58, 6.42, 16.76], [10.74, 4.3, 17.54], [8.41, 4.29, 17.53], [11.98, 6.36, 18.15], [7.53, 5.29, 28.89], [8.88, 6.92, 26.12], [6.85, 7.2, 23.07], [9.5, 6.94, 20.02], [6.85, 1.65, 28.89], [8.2, 3.29, 26.12], [6.04, 3.77, 23.26], [7.86, 3.87, 20.3], [4.11, 4.08, 28.89], [5.46, 5.71, 26.12], [12.88, 6.21, 23.13], [4.9, 5.8, 20.0], [3.43, 0.44, 28.89], [4.77, 2.08, 26.12], [2.72, 2.46, 23.27], [4.78, 2.17, 20.52], [10.27, 2.86, 28.89], [11.62, 4.5, 26.12], [9.53, 4.96, 23.3], [11.38, 4.05, 20.32], [4.79, 7.71, 28.89], [1.35, 0.87, 26.12], [8.96, 1.41, 23.15], [1.72, 0.54, 20.23], [10.95, 6.5, 28.89], [12.3, 8.13, 26.12], [5.47, 0.13, 23.19], [7.68, 0.25, 20.25]], "largest_force_eV_per_A": 0.028}, "run_times": ["structure search with the learned potential PET-MAD and D3 (100 atoms): 108 s on 16 vCPUs (AMD EPYC).", "r²SCAN+rVV10 relaxation of a slab in our DFT code, 4 runs (72 to 100 atoms): 35 to 169 s each on 16 vCPUs (AMD EPYC, Intel Xeon).", "r²SCAN+rVV10 single point of a slab in our DFT code, 4 runs (72 to 100 atoms): 28 to 210 s each on 16 vCPUs (AMD EPYC).", "r²SCAN+rVV10 relaxation of a slab in our DFT code (28 atoms): 82 s on 16 vCPUs (AMD EPYC).", "r²SCAN+rVV10 single point of a slab in our DFT code (28 atoms): 114 s on 16 vCPUs (Intel Xeon)."]}